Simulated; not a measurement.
{"formula": "Zn8Se7S", "space_group": "F-43m", "property": "Seebeck coefficient against doping and temperature", "of": {"carriers": "holes"}, "method": {"name": "Boltzmann equation at a constant relaxation time, on r²SCAN's bands with spin–orbit coupling", "program": "The DFT code and BoltzTraP2 26.3.1"}, "notes": ["BoltzTraP2 interpolated the bands from 38 k-points that symmetry leaves distinct, and misses further points near the edges by about 3 meV.", "Each mass is that of one parabolic band with as many holes and the same conductivity or Seebeck coefficient.", "While one sign of carrier conducts, the coefficient depends on how the relaxation time changes with energy, and not on its length. The second set of values has scattering in proportion to the density of states, which in doped crystals missed measurements by more, nearly always falling short, and sometimes had the wrong sign.", "Doping only moves the Fermi level in the static crystal's bands, which is crude at 10²¹ per cm³. Phonon drag and polarons are left out, and whether the crystal can be so doped or so heated isn't calculated.", "The remaining notes are on the crystal's structure and ground state.", "The gap in r²SCAN is typically 20 to 30% too narrow, by our tests."], "caution": "Some of these results are doubtful; see the notes after them.", "structure": {"cell": {"a": 11.264}, "sites": [["Zn", "16e", 0.1252, 0.1252, 0.1252], ["Zn", "16e", 0.6216, 0.6216, 0.6216], ["Se", "4a", 0, 0, 0], ["Se", "24g", 0.5006, 0.25, 0.25], ["S", "4b", 0.5, 0.5, 0.5]], "relaxed_in": "r²SCAN", "starting_structure": "an ordered model of a disordered alloy, made by putting other elements into a structure from the Materials Project or the Crystallography Open Database and relaxing it with the learned potential PET-OMat"}, "values": {"net_doping_per_cm3": [1e+18, 1e+19, 1e+20, 1e+21], "seebeck_coefficient_microvolt_per_K": {"300 K": [502, 307, 134, 49], "600 K": [608, 410, 224, 91], "900 K": [674, 476, 284, 124]}, "seebeck_coefficient_with_scattering_by_density_of_states_microvolt_per_K": {"300 K": [442, 249, 86, 17], "600 K": [537, 340, 156, 40], "900 K": [597, 399, 209, 66]}, "conductivity_over_relaxation_time_1e18_per_ohm_m_s": {"300 K": [0.04, 0.4, 3.8, 31], "600 K": [0.037, 0.36, 3.5, 30], "900 K": [0.034, 0.34, 3.3, 29]}, "fermi_level_below_the_valence_band_top_eV": {"300 K": [-0.09, -0.02, 0.06, 0.26], "600 K": [-0.23, -0.11, 0.02, 0.25], "900 K": [-0.4, -0.22, -0.03, 0.23]}, "conductivity_mass_in_electron_masses": {"300 K": [0.7, 0.7, 0.74, 0.9], "600 K": [0.77, 0.77, 0.8, 0.92], "900 K": [0.84, 0.84, 0.86, 0.97]}, "seebeck_mass_in_electron_masses": {"300 K": [1.1, 1.1, 1.1, 1.7], "600 K": [1.2, 1.2, 1.3, 1.6], "900 K": [1.3, 1.4, 1.4, 1.6]}, "highest_power_factor_over_relaxation_time_1e10_W_per_m_K2_s": {"300 K": 7.6, "600 K": 25, "900 K": 45}, "doping_at_that_power_factor_per_cm3": {"300 K": 1e+21, "600 K": 9e+20, "900 K": 9e+20}, "seebeck_coefficient_at_that_power_factor_microvolt_per_K": {"300 K": 49, "600 K": 96, "900 K": 133}, "with_a_coefficient_of_at_least_100_microvolt_per_K": {"highest_power_factor_over_relaxation_time_1e10_W_per_m_K2_s": {"300 K": 6.9, "600 K": 25}, "doping_at_that_power_factor_per_cm3": {"300 K": 1e+20, "600 K": 8e+20}, "seebeck_coefficient_at_that_power_factor_microvolt_per_K": {"300 K": 121, "600 K": 101}}, "gap_of_these_bands_eV": 1.8}, "ground_state": {"method": "r²SCAN", "program": "dft", "energy_above_hull_meV_per_atom": 5, "magnetic_order": "none"}, "notes_on_the_results": {"notes": ["The bands have a gap of 1.80 eV, against a gap of 1.91 eV without spin–orbit coupling.", "Within 0.3 eV of their top, the valence bands have maxima at Γ (one valley, shared by 2 bands).", "The highest power factor is sought among the dopings of 10¹⁷ to 10²¹ per cm³ that give the coefficient the carriers' own sign, and leave the Fermi level within 0.5 eV of the gap. At 300 K it is still rising at one of those limits. At 300 and 600 K its coefficient is under 100 μV/K in size, so the carriers' own conduction of heat would leave a poor thermoelectric."], "on_the_method": {"known_error": "In our only tests with gaps over 1 eV in r²SCAN, on three oxides and TiCoSb, whose gaps reach 2.2 eV, it fell short of all 14 measured coefficients, typically by a third."}}, "run_times": {"this_property": ["r²SCAN+SOC single point with band energies, 3 runs (16 atoms, 3×3×3 k-mesh): from 18 s (bands at 10 k-points) to 32 s (bands at 32 k-points) on 16 vCPUs (AMD EPYC), summing to 72 s.", "r²SCAN+SOC single point with band energies (16 atoms, 3×3×3 k-mesh, bands at 2 k-points): 22 s on 4 vCPUs (AMD EPYC).", "BoltzTraP2, band interpolation and Boltzmann transport (16 atoms, 24 bands, 38 irreducible k-points): 7 s on 4 vCPUs (AMD EPYC).", "BoltzTraP2, band interpolation and search for valleys (16 atoms, 24 bands, 38 irreducible k-points): 7 s on 4 vCPUs (AMD EPYC).", "Together these used 22 vCPU-minutes."]}}